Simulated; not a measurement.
{"formula": "Sc2Fe2In", "space_group": "C2/m", "property": "Bader charges", "method": {"name": "r²SCAN, with Bader's analysis of the density", "program": "our DFT code", "known_error": "In our tests on over 100 crystals, our DFT code's and VASP's mean charges of an element differed by 0.01 e in the median, and by about 0.3 e at most, in perchlorates, where our DFT code's match a calculation with all the electrons."}, "notes": ["A Bader charge is not an oxidation state: in a salt it's usually smaller, and in an alloy it also counts how the atoms share the space.", "Our own script averages the atoms' charges, and gives any maximum of the density on a bond between two like atoms of a non-metal or metalloid to those atoms.", "Electrons between the atoms, as in an electride, count as an atom's unless the density has a maximum there.", "The remaining notes are on the crystal's structure and ground state.", "r²SCAN puts the magnetic metals Cr, Fe and Co too low in energy beside many of their compounds, so one that has been made can seem unstable, most of all where that element is among its competing phases.", "r²SCAN can give a metal moments that are too large, or that the real one lacks, and can choose the wrong order."], "caution": "The crystal's structure or ground state is in some doubt; see the notes after the results.", "values": {"mean_charges_e": {"Sc": 1.36, "Fe": -0.89, "In": -0.93}, "mean_basin_volumes_Å3": {"Sc": 11.9, "Fe": 19.6, "In": 25.3}}, "structure": {"cell": {"a": 8.071, "b": 4.609, "c": 5.443, "beta": 119.2}, "sites": [["Sc", "4i", 0.2196, 0, 0.6572], ["Fe", "4i", 0.4166, 0, 0.2521], ["In", "2a", 0, 0, 0]], "relaxed_in": "r²SCAN", "starting_structure": "a guess, made by putting other elements into a structure that a learned potential had relaxed, and scaling its cell"}, "ground_state": {"method": "r²SCAN", "program": "our DFT code", "energy_above_hull_meV_per_atom": 213, "magnetic_order": "antiferromagnetic", "kind_of_order_is_decided_in_this_method": false}, "notes_on_the_results": {"notes": ["The remaining notes are on the crystal's structure and ground state.", "The crystal's structure is within 0.1 Å of space group R-3m.", "The crystal's relaxation began in space group Immm with 5 atoms in the primitive cell, and didn't keep that symmetry.", "Another structure of this formula, one built by analogy with a form of Sc₂Ni₂In, in space group P4/mbm, lies 58 meV per atom below the crystal.", "The magnetic order is undecided, since the lowest states are too close to rank with confidence."]}, "run_times": {"this_property": ["Our DFT code, r²SCAN single point with Bader charges (10 atoms, 576 k-points, spin-polarised): 40 s on 16 vCPUs (AMD EPYC)."]}}